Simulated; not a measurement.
{"formula": "NbPtGa", "space_group": "F-43m", "property": "relaxed structure and formation energy", "method": {"name": "r²SCAN", "program": "dft", "known_error": "On alloys and other crystals with few anions or none in our tests, it missed measured formation enthalpies by 0.05 eV per atom and volumes by 1.5% on average. Its competing phases and elements may have used one too. Put on one zero, their energies agreed within 0.13 meV per atom in nine of ten, but about one magnetic run in fifty ended in another state."}, "notes": ["A learned potential took the relaxation's first steps, and DFT finished it. No distortion of lower symmetry was looked for, except any that an order of spins or orbitals brings, so the crystal may be unstable against one.", "The values with spin–orbit coupling rest on a further run, with no atom moved. All the others leave it out.", "The hull is built from a list of measured and predicted phases of these elements, in the same method. Most of those were relaxed by a learned potential and then loosely by DFT, which in a few left the potential's cell as it was.", "In our tests the cohesive energies of 22 transition metals missed by 0.4 eV per atom on average, and a compound carries its elements' errors in proportion.", "The formation energy is relative to bcc Nb, fcc Pt and α-Ga.", "Our list of phases has no other structure of this formula, so none was compared.", "In an intermetallic compound, boride, carbide or silicide of a transition metal, the gap in r²SCAN can be too wide as well as too narrow.", "With spin–orbit coupling a gap in r²SCAN is usually too narrow, so it needn't be nearer the real one than the gap without."], "values": {"formation_energy_eV_per_atom": -0.723, "energy_above_hull_meV_per_atom": 0, "cohesive_energy_eV_per_atom": 5.71, "band_gap_eV": 0.72, "gap_is_direct": false, "least_direct_gap_eV": 0.74, "density_g_per_cm3": 10.85, "volume_Å3_per_atom": 18.25, "magnetic_order": "none", "formation_energy_with_spin_orbit_eV_per_atom": -0.728, "band_gap_with_spin_orbit_eV": 0.59, "least_direct_gap_with_spin_orbit_eV": 0.59, "dimensions_of_bonding": 3, "is_polar": false, "nearest_neighbours_Å": {"Nb–Pt": 2.61, "Pt–Ga": 2.61}, "neighbours": {"Nb": "4 Pt at 2.61 Å and 6 Ga at 3.01 Å", "Pt": "4 Ga at 2.61 Å and 4 Nb at 2.61 Å", "Ga": "4 Pt at 2.61 Å and 6 Nb at 3.01 Å"}, "lowest_mixture_of_other_formulas": [{"formula": "Nb3Pt4Ga2", "space_group": "C2/m", "share_of_atoms": 0.6, "formation_energy_eV_per_atom": -0.75, "structure_is_by_analogy": true}, {"formula": "Nb2PtGa3", "space_group": "P6_3/mmc", "share_of_atoms": 0.4, "formation_energy_eV_per_atom": -0.567, "structure_is_from": "Alexandria"}], "energy_above_that_mixture_meV_per_atom": -46}, "structure": {"cell": {"a": 6.027}, "sites": [["Nb", "4a", 0, 0, 0], ["Pt", "4c", 0.25, 0.25, 0.25], ["Ga", "4b", 0.5, 0.5, 0.5]], "relaxed_in": "r²SCAN", "before_relaxation": {"source": "a calculated one from the Alexandria database", "space_group": "F-43m", "cell": {"a": 6.072}, "sites": [["Nb", "4a", 0, 0, 0], ["Pt", "4c", 0.25, 0.25, 0.25], ["Ga", "4b", 0.5, 0.5, 0.5]]}}, "notes_on_the_results": {"notes": ["The relaxed crystal is itself among the listed phases, one from Alexandria.", "No moments survive from a start with parallel spins.", "The band gap is indirect, from W to X. The least direct gap lies at X."]}, "run_times": {"relaxation_and_ground_state": ["The learned potential PET-MAD, first guess at the structure, which DFT may not use (3 atoms): 14 s on 4 vCPUs (AMD EPYC).", "r²SCAN single point, 4 runs (3 atoms): from 4 s (6×6×6 k-mesh, spin-polarised) to 6 s (6×6×6 k-mesh) on 4 vCPUs (AMD EPYC), summing to 22 s.", "r²SCAN relaxation (3 atoms, 7×7×7 k-mesh, 3 steps): 6 s on 4 vCPUs (AMD EPYC).", "r²SCAN single point with band energies, 2 runs (3 atoms, 432 k-points): 5 s (bands at 19 k-points) and 7 s (bands at 84 k-points) on 4 vCPUs (AMD EPYC).", "r²SCAN+SOC single point with band energies, 2 runs (3 atoms, 6×6×6 k-mesh): 7 s (bands at 9 k-points) and 7 s (with a search for the band edges over many further k-points) on 4 vCPUs (AMD EPYC).", "Together these used 4.5 vCPU-minutes."]}}